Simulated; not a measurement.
{"formula": "Pd5HgP", "space_group": "P4/mmm", "property": "relaxed structure and formation energy", "method": {"name": "r²SCAN", "program": "dft", "known_error": "On alloys and other crystals with few anions or none in our tests, it missed measured formation enthalpies by 0.05 eV per atom and volumes by 1.5% on average. Its competing phases and elements may have used one too. Put on one zero, their energies agreed within 0.13 meV per atom in nine of ten, but about one magnetic run in fifty ended in another state."}, "notes": ["A learned potential took the relaxation's first steps, and DFT finished it. No distortion of lower symmetry was looked for, except any that an order of spins or orbitals brings, so the crystal may be unstable against one.", "The values with spin–orbit coupling rest on a further run, with no atom moved. All the others leave it out.", "The hull is built from a list of measured and predicted phases of these elements, in the same method. Most of those were relaxed by a learned potential and then loosely by DFT, which in a few left the potential's cell as it was.", "In our tests the cohesive energies of 22 transition metals missed by 0.4 eV per atom on average, and a compound carries its elements' errors in proportion.", "The states at the Fermi level are averaged over about 0.1 eV.", "A label such as Pd1 counts that element's sites, in the structure's order.", "Our list of phases has no other structure of this formula, so none was compared."], "values": {"formation_energy_eV_per_atom": -0.409, "energy_above_hull_meV_per_atom": 0, "cohesive_energy_eV_per_atom": 3.89, "band_gap_eV": 0.0, "states_at_fermi_level_per_eV_per_atom": 0.35, "unenhanced_sommerfeld_coefficient_mJ_per_K2_per_mol_of_atoms": 0.82, "density_g_per_cm3": 11.57, "volume_Å3_per_atom": 15.66, "magnetic_order": "none", "formation_energy_with_spin_orbit_eV_per_atom": -0.417, "band_gap_with_spin_orbit_eV": 0.0, "states_at_fermi_level_with_spin_orbit_per_eV_per_atom": 0.35, "dimensions_of_bonding": 3, "is_polar": false, "nearest_neighbours_Å": {"Pd–P": 2.41, "Pd–Hg": 2.79}, "neighbours": {"Pd1": "4 Hg at 2.79 Å and 8 Pd at 2.90 Å [cuboctahedron]", "Pd2": "2 P at 2.41 Å (110° apart), 7 Pd (1 at 2.77, 4 at 2.79 and 2 at 2.90 Å) and 2 Hg at 2.90 Å", "Hg": "12 Pd (4 at 2.79 and 8 at 2.90 Å) [cuboctahedron]", "P": "8 Pd at 2.41 Å [PPd₈ cube]"}, "shortest_distances_of_other_pairs_Å": {"Hg–Hg": 3.95}, "lowest_mixture_of_other_formulas": [{"formula": "Pd3P", "space_group": "Pnma", "share_of_atoms": 0.571, "formation_energy_eV_per_atom": -0.509, "structure_is_from": "the Materials Project"}, {"formula": "Pd2Hg", "space_group": "Pnma", "share_of_atoms": 0.429, "formation_energy_eV_per_atom": -0.203, "structure_is_by_analogy": true}], "energy_above_that_mixture_meV_per_atom": -32}, "structure": {"cell": {"a": 3.947, "c": 7.037}, "sites": [["Pd", "1a", 0, 0, 0], ["Pd", "4i", 0, 0.5, 0.3028], ["Hg", "1c", 0.5, 0.5, 0], ["P", "1b", 0, 0, 0.5]], "relaxed_in": "r²SCAN", "before_relaxation": {"source": "a calculated one from the Materials Project", "space_group": "P4/mmm", "cell": {"a": 3.951, "c": 7.061}, "sites": [["Pd", "1a", 0, 0, 0], ["Pd", "4i", 0, 0.5, 0.3029], ["Hg", "1c", 0.5, 0.5, 0], ["P", "1b", 0, 0, 0.5]]}}, "notes_on_the_results": {"notes": ["The formation energy is relative to fcc Pd (ferromagnetic in r²SCAN, unlike the real metal; the moments lower it by about 10 meV per atom), solid Hg and black P (measured enthalpies start from red P or else from white P, which lies higher).", "The relaxed crystal is itself among the listed phases, one from the Materials Project, and the Materials Project or the COD lists a sample in its space group.", "No lower state came from starting with parallel spins."]}, "run_times": {"relaxation_and_ground_state": ["r²SCAN single point, 5 runs (7 atoms): from 5 s (294 k-points, light settings) to 9 s (810 k-points) on 4 vCPUs (AMD EPYC), summing to 39 s.", "r²SCAN relaxation (7 atoms, 384 k-points, 4 steps): 11 s on 4 vCPUs (AMD EPYC).", "r²SCAN single point with band energies (7 atoms, 392 k-points, bands at 205 k-points): 12 s on 4 vCPUs (AMD EPYC).", "r²SCAN single point with density of states (7 atoms, 216 k-points, 1,728-point k-mesh for the density of states): 11 s on 4 vCPUs (AMD EPYC).", "r²SCAN+SOC single point with density of states (7 atoms, 216 k-points, 1,728-point k-mesh for the density of states): 13 s on 16 vCPUs (AMD EPYC).", "Together these used 8.3 vCPU-minutes."]}}